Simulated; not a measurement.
{"formula": "Sc6AuBi2", "space_group": "P-62m", "property": "orbital make-up of the electronic states", "method": {"name": "r²SCAN, with Löwdin's projections of the states", "program": "our DFT code", "known_error": "In our tests on 61 crystals, our DFT code and VASP agreed within 0.05 eV on a centre and 1 point on a share nine times in ten, but another choice of orbitals often changes a share by 10 to 60% of itself, and typically moves a centre by 0.1 eV, or by 0.3 for an early metal's d and 0.7 for a metal's p."}, "notes": ["Our DFT code projects the states on free atoms' orbitals, made orthogonal by Löwdin's method, and our own script averages over energy, so counts and shares are approximate.", "A shell's centre is the mean energy of the middle 80% of its filled states, over all its element's atoms, and its marks are the means around their 10% and 90% points. Its count includes its share of the bonds, so a formally empty shell has one too.", "Energies are from the Fermi level, and states are counted down to −12 eV, or −17 for Sc 3d, Bi 6s and Bi 6p. A shell may have gaps between its marks, so its centre is a mean and needn't be a level. Weight in a distant band can pull a mark far out, and the centre too.", "Densities of states are of both spins, and are converged to about 5%, except beside narrow peaks and in dips. Those at the Fermi level are averaged over about 0.1 eV, so beside a steep edge they take in its tail.", "The rest of the states lies in shells that aren't named, such as most elements' outer s, or in no orbital, as between the atoms. Most metals' empty p shells aren't projected on, so their neighbours' counts and shares take in part of that weight.", "The d shell of Sc is wide enough to take in part of the neighbours' states, so its weight in the filled states and at the Fermi level can be too high.", "These states are calculated without spin–orbit coupling, which would split Au 5d and Bi 6p.", "The remaining notes are on the crystal's structure and ground state.", "r²SCAN can give a metal moments that are too large, or that the real one lacks, and can choose the wrong order."], "values": {"filled_shells": {"Sc 3d": {"electrons_per_atom": 1.9, "centre_eV": -1.62, "lower_mark_eV": -4.8, "upper_mark_eV": -0.3}, "Au 5d": {"electrons_per_atom": 9.5, "centre_eV": -5.43, "lower_mark_eV": -5.7, "upper_mark_eV": -5.1}, "Bi 6s": {"electrons_per_atom": 1.7, "centre_eV": -11.75, "lower_mark_eV": -12.1, "upper_mark_eV": -10.1}, "Bi 6p": {"electrons_per_atom": 4.0, "centre_eV": -3.38, "lower_mark_eV": -4.7, "upper_mark_eV": -1.7}}, "states_at_the_fermi_level_per_eV_per_atom": 0.61, "mean_states_per_eV_per_atom_in_ranges_from_the_fermi_level": {"−1.5 to 0 eV": 0.71, "−0.3 to 0 eV": 0.57, "0 to 0.3 eV": 0.89, "0 to 1.5 eV": 1.1}, "shares_at_the_fermi_level_percent": {"Sc 3d": 87, "Bi 6p": 2, "Au 5d": 1, "the rest": 10}, "states_at_the_fermi_level_per_eV_per_atom_of_its_element": {"Sc 3d": 0.8, "Au 5d": 0.075, "Bi 6s": 0.007, "Bi 6p": 0.049}}, "structure": {"cell": {"a": 7.815, "c": 4.066}, "sites": [["Sc", "3f", 0.3981, 0, 0], ["Sc", "3g", 0.7588, 0, 0.5], ["Au", "1a", 0, 0, 0], ["Bi", "2d", "1/3", "2/3", 0.5]], "relaxed_in": "r²SCAN", "starting_structure": "a calculated one from the Alexandria database"}, "ground_state": {"method": "r²SCAN", "program": "our DFT code", "energy_above_hull_meV_per_atom": 29, "magnetic_order": "ferromagnetic"}, "notes_on_the_results": {"notes": ["Within 1.5 eV of the Fermi level the density of states, per eV and atom and averaged over about 0.1 eV, is highest (1.28) at the upper end of that range. Within 1.5 eV of the Fermi level it is lowest (0.49) at −0.40 eV."]}, "run_times": {"this_property": ["Our DFT code, r²SCAN single point with density of states (9 atoms, 324 k-points, 1,600-point k-mesh for the density of states, spin-polarised): 58 s on 16 vCPUs (AMD EPYC)."]}}